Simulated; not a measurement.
{"formula": "LiI·H2O", "space_group": "Pmma", "property": "spin–orbit splittings at the band edges", "method": {"name": "r²SCAN with spin–orbit coupling", "program": "dft", "known_error": "In our tests on 11 semiconductors with no atom heavier than tellurium, r²SCAN's split-off energies were typically 5% under the measured ones (in Carrier and Wei, arXiv:cond-mat/0403409), while its gaps are usually too narrow, and its spin splittings have had only one test against measurement (Sakano et al., arXiv:1205.3005)."}, "notes": ["The bands, and so the gap, were made self-consistent with spin–orbit coupling, with no atom moved.", "The crystal has an inversion, which with time reversal keeps every level twofold, so no band's spins are split.", "Coordinates of k are in the reciprocal axes of the conventional cell.", "The remaining notes are on the crystal's structure and ground state.", "The gap in r²SCAN+rVV10 is typically 20 to 30% too narrow, by our tests.", "With spin–orbit coupling a gap in r²SCAN+rVV10 is usually too narrow, so it needn't be nearer the real one than the gap without."], "values": {"r²SCAN_gap_without_the_coupling_eV": 4.29, "r²SCAN_gap_with_the_coupling_eV": 4.17, "valence_top_at": "zone-boundary point k = (0, 0.5, 0)", "conduction_bottom_at": "Γ", "valence_spin_splitting_meV": 0, "valence_spin_splitting_coefficient_α_eV_Å": 0, "conduction_spin_splitting_meV": 0, "conduction_spin_splitting_coefficient_α_eV_Å": 0}, "structure": {"cell": {"a": 6.273, "b": 4.313, "c": 5.595}, "sites": [["Li", "2a", 0, 0, 0], ["O", "2e", 0.25, 0, 0.234], ["H", "4k", 0.25, 0.1771, 0.343], ["I", "2f", 0.25, 0.5, 0.7431]], "relaxed_in": "r²SCAN+rVV10", "starting_structure": "a calculated one from the Materials Project"}, "ground_state": {"method": "r²SCAN+rVV10", "program": "dft", "energy_above_hull_meV_per_atom": 0, "magnetic_order": "none"}, "notes_on_the_results": {"notes": ["Without the coupling, neither edge is a threefold level that lies clear of the other bands, so no split-off energy is given."]}, "run_times": {"this_property": ["r²SCAN single point, 2 runs (10 atoms): 6 s (72 k-points) and 6 s (240 k-points) on 4 vCPUs (AMD EPYC).", "r²SCAN single point with band energies, 2 runs (10 atoms, 72 k-points): 6 s (bands at 19 k-points) and 10 s (bands at 102 k-points) on 4 vCPUs (AMD EPYC).", "r²SCAN+SOC single point with band energies (10 atoms, 72 k-points, with a search for the band edges over many further k-points): 6 s on 16 vCPUs (AMD EPYC).", "Together these used 3.5 vCPU-minutes."]}}